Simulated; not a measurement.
{"formula": "CaAu2AlSi", "space_group": "I-4m2", "property": "orbital make-up of the electronic states", "method": {"name": "r²SCAN, with Löwdin's projections of the states", "program": "our DFT code", "known_error": "In our tests on 61 crystals, our DFT code and VASP agreed within 0.05 eV on a centre and 1 point on a share nine times in ten, but another choice of orbitals often changes a share by 10 to 60% of itself, and typically moves a centre by 0.1 eV, or by 0.3 for an early metal's d and 0.7 for a metal's p."}, "notes": ["Our DFT code projects the states on free atoms' orbitals, made orthogonal by Löwdin's method, and our own script averages over energy, so counts and shares are approximate.", "A shell's centre is the mean energy of the middle 80% of its filled states, over all its element's atoms, and its marks are the means around their 10% and 90% points. Its count includes its share of the bonds, so a formally empty shell has one too.", "Energies are from the Fermi level, and states are counted down to −12 eV, or −17 for Al 3p and Si 3p. A shell may have gaps between its marks, so its centre is a mean and needn't be a level. Weight in a distant band can pull a mark far out, and the centre too.", "Densities of states are of both spins, and are converged to about 5%, except beside narrow peaks and in dips. Those at the Fermi level are averaged over about 0.1 eV, so beside a steep edge they take in its tail.", "The rest of the states lies in shells that aren't named, such as most elements' outer s, or in no orbital, as between the atoms. Most metals' empty p shells aren't projected on, so their neighbours' counts and shares take in part of that weight.", "The empty d shell of Ca is projected on for the shares, and not for the counts.", "The d shell of Ca is wide enough to take in part of the neighbours' states, so its weight at the Fermi level can be too high.", "These states are calculated without spin–orbit coupling, which would split Au 5d."], "values": {"filled_shells": {"Au 5d": {"electrons_per_atom": 9.6, "centre_eV": -5.63, "lower_mark_eV": -6.8, "upper_mark_eV": -3.9}, "Al 3p": {"electrons_per_atom": 2.4, "centre_eV": -4.0, "lower_mark_eV": -9.1, "upper_mark_eV": -0.5}, "Si 3p": {"electrons_per_atom": 3.2, "centre_eV": -3.8, "lower_mark_eV": -7.6, "upper_mark_eV": -0.5}}, "states_at_the_fermi_level_per_eV_per_atom": 0.36, "mean_states_per_eV_per_atom_in_ranges_from_the_fermi_level": {"−1.5 to 0 eV": 0.41, "−0.3 to 0 eV": 0.37, "0 to 0.3 eV": 0.35, "0 to 1.5 eV": 0.29}, "shares_at_the_fermi_level_percent": {"Si 3p": 25, "Al 3p": 19, "Ca 3d": 19, "Au 5d": 11, "the rest": 25}, "states_at_the_fermi_level_per_eV_per_atom_of_its_element": {"Ca 3d": 0.34, "Au 5d": 0.097, "Al 3p": 0.35, "Si 3p": 0.45}}, "structure": {"cell": {"a": 4.175, "c": 11.274}, "sites": [["Ca", "2a", 0, 0, 0], ["Au", "4e", 0, 0, 0.377], ["Al", "2c", 0, 0.5, 0.25], ["Si", "2d", 0, 0.5, 0.75]], "relaxed_in": "r²SCAN", "starting_structure": "a calculated one from the Open Quantum Materials Database"}, "ground_state": {"method": "r²SCAN", "program": "our DFT code", "energy_above_hull_meV_per_atom": 69, "magnetic_order": "none"}, "notes_on_the_results": {"notes": ["Within 1.5 eV of the Fermi level the density of states, per eV and atom and averaged over about 0.1 eV, is highest (0.48) at −0.50 eV. It stays above half of that from −2.98 to +1.48 eV, which reaches beyond those 1.5 eV. Within 1.5 eV of the Fermi level it is lowest (0.23) at the upper end of that range."]}, "run_times": {"this_property": ["Our DFT code, r²SCAN single point with density of states, 2 runs (5 atoms, 9×9×9 k-mesh, 17×17×17 k-mesh for the density of states): 58 to 59 s each on 4 vCPUs (Intel Xeon).", "Of these, the runs added for the analysis of the shells (methods run: r²SCAN) used 3.9 vCPU-minutes.", "Of these, the runs added for the analysis of the Fermi level (methods run: r²SCAN) used 3.9 vCPU-minutes.", "A calculation may also rest on runs that weren't added for it."]}}